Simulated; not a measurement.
{"formula": "LaHo3S6", "space_group": "P2_1/m", "property": "dielectric response", "method": {"name": "r²SCAN perturbation theory, at 0 K", "program": "our DFT code", "known_error": "In our tests against measurements, in r²SCAN, electronic permittivities of main-group and closed-shell compounds were typically 4% too high (65 crystals), and static ones under 20 were 4% off (85, mostly measured at room temperature), but no tested crystal had 4f in the core without being an oxide."}, "notes": ["In our tests on crystals that have gaps under 1.5 eV and no Pb or Bi, the electronic permittivity was up to 40% off.", "The indices and the reflectance, at normal incidence, hold well below the gap and above the vibrations, and the polarisability is by Clausius and Mossotti's relation. A single permittivity is a mean over directions, and the single index and the reflectance follow from the mean electronic permittivity. The principal indices are listed lowest first, and the birefringence is their spread.", "Tensors have x along a and y in the plane of a and b, and a Born tensor is that of the atom at its site's listed position, with a row for each direction of the field. An element's sites are numbered in the structure's order.", "The listed frequencies are harmonic, at Γ and transverse, with each degenerate set given once. Stability away from Γ wasn't calculated.", "The remaining notes are on the crystal's structure and ground state.", "Ho is calculated as trivalent, with its 4f electrons held in the core, so their moment and levels are left out. Its PAW file is pslibrary's, regenerated with an added f projector that was set by agreement with VASP.", "The gap in r²SCAN is typically 20 to 30% too narrow, by our tests."], "caution": "Some of these results are doubtful; see the notes after them.", "structure": {"cell": {"a": 11.066, "b": 3.997, "c": 11.337, "beta": 108.82}, "sites": [["La", "2e", 0.0512, 0.25, 0.1955], ["Ho", "2e", 0.1613, 0.25, 0.588], ["Ho", "2e", 0.4451, 0.25, 0.3334], ["Ho", "2e", 0.6788, 0.25, 0.0012], ["S", "2e", 0.1211, 0.25, 0.9632], ["S", "2e", 0.393, 0.25, 0.5563], ["S", "2e", 0.478, 0.25, 0.111], ["S", "2e", 0.7298, 0.25, 0.7702], ["S", "2e", 0.8017, 0.25, 0.2513], ["S", "2e", 0.9178, 0.25, 0.5916]], "relaxed_in": "r²SCAN", "starting_structure": "a calculated one from the Materials Project"}, "values": {"static_permittivity": 15.9, "electronic_permittivity": 6.29, "ionic_permittivity": 9.61, "refractive_index": 2.51, "principal_refractive_indices": [2.481, 2.517, 2.523], "birefringence": 0.042, "reflectance_below_the_gap": 0.185, "electronic_polarisability_Å3_per_formula_unit": 36.1, "static_permittivity_tensor": [[14.7, 0, -0.1], [0, 17.2, 0], [-0.1, 0, 15.8]], "electronic_permittivity_tensor": [[6.18, 0, -0.07], [0, 6.34, 0], [-0.07, 0, 6.34]], "born_charges_e": [{"site": "La", "mean": 4.05, "tensor": [[4.0, 0, -0.2], [0, 4.09, 0], [-0.35, 0, 4.06]]}, {"site": "Ho1", "mean": 3.9, "tensor": [[3.87, 0, -0.26], [0, 4.35, 0], [-0.09, 0, 3.49]]}, {"site": "Ho2", "mean": 3.96, "tensor": [[3.09, 0, 0.3], [0, 4.22, 0], [0.08, 0, 4.57]]}, {"site": "Ho3", "mean": 3.76, "tensor": [[3.88, 0, 0.08], [0, 3.65, 0], [0.34, 0, 3.75]]}, {"site": "S1", "mean": -2.61, "tensor": [[-2.41, 0, -0.31], [0, -2.99, 0], [-0.32, 0, -2.42]]}, {"site": "S2", "mean": -2.7, "tensor": [[-3.18, 0, -0.02], [0, -2.41, 0], [0.02, 0, -2.5]]}, {"site": "S3", "mean": -2.49, "tensor": [[-2.56, 0, 0.42], [0, -2.32, 0], [0.25, 0, -2.58]]}, {"site": "S4", "mean": -2.65, "tensor": [[-2.8, 0, -0.41], [0, -3.05, 0], [-0.21, 0, -2.1]]}, {"site": "S5", "mean": -2.59, "tensor": [[-1.9, 0, 0.18], [0, -2.6, 0], [0.24, 0, -3.26]]}, {"site": "S6", "mean": -2.65, "tensor": [[-1.99, 0, 0.21], [0, -2.94, 0], [0.05, 0, -3.01]]}], "infrared_active_frequencies_cm-1": [44, 59, 65, 69, 77, 97, 118, 126, 134, 172, 178, 183, 186, 199, 201, 205, 219, 225, 227, 227, 247, 248, 276, 286, 294, 305, 330], "permittivity_that_each_adds": [0.0, 0.0, 0.03, 0.0, 0.0, 0.01, 0.12, 0.02, 0.11, 1.28, 1.76, 2.94, 0.31, 0.5, 0.18, 0.93, 0.08, 0.35, 0.01, 0.62, 0.09, 0.11, 0.0, 0.01, 0.01, 0.06, 0.07], "other_optical_frequencies_cm-1": [60, 62, 66, 71, 72, 81, 82, 100, 113, 126, 128, 149, 170, 195, 198, 210, 211, 215, 215, 225, 232, 240, 244, 250, 252, 262, 289, 301, 334, 342], "highest_polar_longitudinal_frequency_cm-1": 347}, "ground_state": {"method": "r²SCAN", "program": "our DFT code", "energy_above_hull_meV_per_atom": 0, "magnetic_order_without_4f_moments": "none"}, "notes_on_the_results": {"notes": ["The least direct gap is only 1.37 eV in r²SCAN, whose gaps are usually too narrow, so the electronic permittivity and the figures that grow with it may be too large. In our tests r²SCAN's ε∞ was 7% above measurement in GaAs, but 29% in Cu₂O, whose band edge has d states.", "Of the 9.61 that the ions add to the mean permittivity, 2.94 comes from the vibration at 183 cm⁻¹ (kinetic energy 81% S), 1.76 from that at 178 cm⁻¹ (82% S and 11% Ho) and 1.28 from that at 172 cm⁻¹ (79% S, 10% Ho and 10% La). The lowest vibration that adds 0.1 or more is at 118 cm⁻¹ (79% Ho and 12% La), and adds 0.12. The polar vibrations' mean frequency, weighted by what each adds and taken over inverse squares, is 186 cm⁻¹.", "The lowest optical vibration's kinetic energy is 79% Ho and 18% S, and the highest one's 94% S.", "The structure's symmetry forbids piezoelectricity."]}, "run_times": {"this_property": ["Our DFT code, r²SCAN DFPT Γ-point phonons, permittivity and Born charges with their ground state (20 atoms, 48 k-points, 336-point k-mesh for the field's response in a reduced basis): 25 min on 16 vCPUs (AMD EPYC)."]}}